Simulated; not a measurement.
{"formula": "Ag2Au3", "space_group": "P-1", "property": "Bader charges", "method": {"name": "r²SCAN, with Bader's analysis of the density", "program": "our DFT code", "known_error": "In our tests on over 100 crystals, our DFT code's and VASP's mean charges of an element differed by 0.01 e in the median, and by about 0.3 e at most, in perchlorates, where our DFT code's match a calculation with all the electrons."}, "notes": ["A Bader charge is not an oxidation state: in a salt it's usually smaller, and in an alloy it also counts how the atoms share the space.", "Our own script averages the atoms' charges, and gives any maximum of the density on a bond between two like atoms of a non-metal or metalloid to those atoms.", "Electrons between the atoms, as in an electride, count as an atom's unless the density has a maximum there.", "The values leave out spin–orbit coupling."], "values": {"mean_charges_e": {"Ag": 0.22, "Au": -0.15}, "mean_basin_volumes_Å3": {"Ag": 15.8, "Au": 18.5}}, "structure": {"cell": {"a": 5.043, "b": 5.808, "c": 6.508, "alpha": 102.95, "beta": 97.44, "gamma": 106.56}, "sites": [["Ag", "1a", 0, 0, 0], ["Ag", "1c", 0, 0.5, 0], ["Ag", "2i", 0.1997, 0.4004, 0.4016], ["Au", "2i", 0.1996, 0.8995, 0.401], ["Au", "2i", 0.3996, 0.3011, 0.8014], ["Au", "2i", 0.4005, 0.7995, 0.8001]], "relaxed_in": "r²SCAN", "starting_structure": "a calculated one from the Alexandria database"}, "ground_state": {"method": "r²SCAN", "program": "our DFT code", "energy_above_hull_meV_per_atom": 10, "magnetic_order": "none"}, "notes_on_the_results": {"notes": ["The remaining notes are on the crystal's structure and ground state.", "Another structure of this formula, one from OQMD in space group P4/m, lies 10 meV per atom below the crystal."]}, "run_times": {"this_property": ["Our DFT code, r²SCAN single point with Bader charges (10 atoms, 560 k-points): 48 s on 16 vCPUs (Intel Xeon)."]}}